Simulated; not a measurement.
{"formula": "TiPtZn", "space_group": "P-62m", "property": "plasma frequency and Fermi velocity", "method": {"name": "r²SCAN", "program": "The DFT code and BoltzTraP2 26.3.1", "known_error": "In our tests on 28 metals, its plasma frequencies missed the measured ones by 13% in the median and were mostly too high, most of all in the magnets Fe and FeSn, at 1.7 and 2.6 times the measured."}, "notes": ["BoltzTraP2 interpolated the bands from 144 irreducible k-points. The sums over the Fermi surface are at 300 K, without spin–orbit coupling. The plasma frequency is Drude's, unscreened. All electrons are taken to have one mean free path λ, which isn't calculated. Correlations that make electrons heavier are left out.", "These are the figures of the magnetic order that is given, and can change much with that order.", "The remaining notes are on the crystal's structure and ground state.", "r²SCAN can give a metal moments that are too large, or that the real one lacks, and can choose the wrong order."], "caution": "The crystal's structure or ground state is in some doubt; see the notes after the results.", "values": {"plasma_frequency_eV": 2.89, "rms_fermi_velocity_1e5_m_per_s": 3.04, "resistivity_times_mean_free_path_1e-16_ohm_m2": 19.1, "lowest_plasma_frequency_eV": 2.41, "highest_plasma_frequency_eV": 3.66, "resistivity_times_mean_free_path_along_best_axis_1e-16_ohm_m2": 11.7, "resistivity_times_mean_free_path_along_worst_axis_1e-16_ohm_m2": 27.8, "spin_polarisation_of_current_percent": 14}, "structure": {"cell": {"a": 7.408, "c": 2.837}, "sites": [["Ti", "3f", 0.3711, 0, 0], ["Pt", "1a", 0, 0, 0], ["Pt", "2d", "1/3", "2/3", 0.5], ["Zn", "3g", 0.7037, 0, 0.5]], "relaxed_in": "r²SCAN", "starting_structure": "a calculated one from the Alexandria database"}, "ground_state": {"method": "r²SCAN", "program": "dft", "energy_above_hull_meV_per_atom": 34, "magnetic_order": "ferromagnetic", "kind_of_order_is_decided_in_this_method": false}, "notes_on_the_results": {"notes": ["The plasma frequency is 2.41 eV in the ab plane and 3.66 along c, with a root mean square of 2.89.", "The resistivity times λ is 27.8 × 10⁻¹⁶ Ω m² in the ab plane and 11.7 along c, with a harmonic mean of 19.1.", "The mean plasma frequency is 2.18 eV for the majority spin and 1.89 eV for the minority spin, which add in squares. In these sums the two spins have 0.25 and 0.26 states per eV and atom, with root-mean-square velocities of 3.29 and 2.79 × 10⁵ m/s. With one relaxation time, the current's spin polarisation is 14%, in favour of the majority spin.", "The remaining notes are on the crystal's structure and ground state.", "The crystal lies 34 meV per atom above another structure of this formula, one built by analogy with a form of TiNiZn, in space group Cmcm.", "The magnetic order is undecided, since the lowest states are too close to rank with confidence."]}, "run_times": {"this_property": ["r²SCAN single point with band energies, 3 runs (9 atoms, 816 k-points, spin-polarised): from 31 s (bands at 72 k-points) to 44 s (bands at 320 k-points) on 16 vCPUs (Intel Xeon), summing to 1.8 min.", "BoltzTraP2, band interpolation and Boltzmann transport, 2 runs (9 atoms): 7 s (15 bands, 72 irreducible k-points) and 8 s (16 bands, 144 irreducible k-points) on 4 vCPUs (AMD EPYC).", "Together these used 30 vCPU-minutes."]}}